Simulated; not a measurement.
{"material": "amorphous Hf₀.₉P₀.₁O₂.₀₅ on SiGe₃", "family": "amorphous insulators on silicon, germanium and other cubic channels", "design": {"channel": "SiGe3", "host": "Hf", "guest": "P", "share": 0.1, "nitrogen": 0}, "what": "one periodic stack of amorphous Hf₀.₉P₀.₁O₂.₀₅ and SiGe₃(001), with two interfaces", "formula": "Hf36Ge64O98P4Si24", "method": "A stack is periodic, with two abrupt interfaces on SiGe₃(001), and has no native oxide, interlayer, hydrogen or fixed charge. The insulator has just enough extra anions to take the electrons of the faces' cut bonds. The channel is an unstrained, ordered cell of eight atoms, and not a random alloy. The insulator was melted and quenched between the faces by the learned potential PET-MAD, with every mass set to 25 u, under restraints that keep the channel whole, its back bonds free of anions, the anions apart and the film unpolarised. Then r²SCAN relaxed it for up to about eight steps at one k-point, with the channel's inner planes held, and lined up the two sides by the potentials at their atoms. The insulator's edges are medians over 6 cells of the glass alone, which PET-MAD quenched and r²SCAN relaxed. They are from PBE0 with 1/ε∞ of exact exchange, in one snapshot of PET-MAD's zero-point and 300 K vibrations. The channel's edges are HSE06's at r²SCAN's lattice, with the valence edge raised as spin–orbit coupling raises r²SCAN's. The code is our DFT code, but for the channel's lattice and spin–orbit shift and the glass's ε∞, which are VASP's.", "check_against_measurements": {"summary": "This method failed its check, against internal photoemission from one group on 12 channels and photoemission from seven groups on silicon. Between channels, a change in the insulator's conduction edge over the channel's valence edge was 0.68 eV off (root mean square), where 0.5 was allowed and predicting no change gives 0.70. A change of insulator was 0.69 eV off for electrons, against 0.64, and 0.87 for holes, against 0.92. Without silica, both were about twice as far off as predicting no change. Against internal photoemission, the conduction edges of insulators other than silica lay 0.5 eV too low on silicon, on average, and 0.5 eV too high on germanium. Barriers for holes were 0.7 eV too high on average, and Al₂O₃'s and HfO₂'s on silicon 0.9 to 2.3 eV too high. Nine of the alloy channels weren't compared, SiGe among them. The channel's gap, which the barrier for electrons subtracts, is unchecked, as are the density, the permittivity and the bonds.", "properties": {}}, "caveats": ["The potential feels no long-range field, and it sets where the ions near the interface end up, and so the interface's dipole. Melting eight pairs again in r²SCAN moved their mean barriers by up to 0.7 eV, and the standard errors leave that out.", "A stack has a gap if r²SCAN gives it over 0.3 eV at its one k-point. The others are averaged in, and the mean is unsound if they are the majority.", "By our own rule, a cell is partly crystallised if its cations' strongest Bragg peak is over half a perfect crystal's. Glassy ones have 0.15 to 0.4 of it, and some lie between.", "The hybrid's gaps of these glasses can miss those of real films by about 2 eV either way. Silica's is 9.9 eV against a measured 8.9 (Afanas'ev and Stesmans, 2000)."], "this_stack": {"electron_barrier_ev": 3.306, "hole_barrier_ev": 2.274, "r2scan_gap_at_one_k_point_ev": 0.504}, "mean_of_all_stacks": {"electron_barrier_ev": 2.547, "hole_barrier_ev": 3.034, "percent_with_a_gap": 100.0}, "partly_crystallised": false, "strongest_bragg_peak_of_the_cations": 0.225, "mean_atom_of_the_channel_faces": {"bonds_to_insulator_anions": 1.938, "bonds_to_insulator_cations": 0.0, "bonds_along_the_face": 0.0, "share_with_under_four_bonds": 0.062}, "largest_force_left_ev_angstrom": 0.273, "quench_ps": 13.8, "structure_from_learned_potential": {"lattice_angstrom": [[11.229, 0.0, 0.0], [0.0, 11.229, 0.0], [0.0, 0.0, 31.498]], "sites_fractional": [["Ge", 0.9876, 0.9793, 0.4481], ["Ge", 0.2733, 0.2727, 0.4408], ["Ge", 0.9862, 0.4992, 0.4372], ["Ge", 0.2804, 0.7744, 0.451], ["Ge", 0.4958, 0.9937, 0.4473], ["Ge", 0.7804, 0.282, 0.4498], ["Ge", 0.476, 0.4904, 0.4482], ["Ge", 0.7674, 0.7746, 0.4461], ["Ge", 0.3785, 0.1228, 0.3995], ["Ge", 0.3722, 0.6289, 0.4013], ["Ge", 0.8763, 0.1261, 0.4043], ["Ge", 0.8623, 0.6306, 0.3971], ["Si", 0.1304, 0.3825, 0.3983], ["Si", 0.1328, 0.8758, 0.4039], ["Si", 0.6298, 0.3852, 0.4054], ["Si", 0.6291, 0.8826, 0.4007], ["Si", 0.248, 0.999, 0.3576], ["Si", 0.2514, 0.5047, 0.3561], ["Si", 0.7515, 0.0044, 0.3579], ["Si", 0.7442, 0.4993, 0.3564], ["Ge", 0.003, 0.2507, 0.358], ["Ge", 0.005, 0.753, 0.3581], ["Ge", 0.5082, 0.2552, 0.3589], ["Ge", 0.5045, 0.7524, 0.358], ["Ge", 0.1264, 0.1236, 0.3119], ["Ge", 0.3736, 0.3764, 0.3119], ["Ge", 0.1264, 0.6236, 0.3119], ["Ge", 0.3736, 0.8764, 0.3119], ["Ge", 0.6264, 0.1236, 0.3119], ["Ge", 0.8736, 0.3764, 0.3119], ["Ge", 0.6264, 0.6236, 0.3119], ["Ge", 0.8736, 0.8764, 0.3119], ["Ge", 0.0014, 0.9986, 0.2664], ["Ge", 0.2486, 0.2514, 0.2664], ["Ge", 0.0014, 0.4986, 0.2664], ["Ge", 0.2486, 0.7514, 0.2664], ["Ge", 0.5014, 0.9986, 0.2664], ["Ge", 0.7486, 0.2514, 0.2664], ["Ge", 0.5014, 0.4986, 0.2664], ["Ge", 0.7486, 0.7514, 0.2664], ["Ge", 0.3736, 0.1236, 0.2218], ["Ge", 0.3736, 0.6236, 0.2218], ["Ge", 0.8736, 0.1236, 0.2218], ["Ge", 0.8736, 0.6236, 0.2218], ["Si", 0.1264, 0.3764, 0.2218], ["Si", 0.1264, 0.8764, 0.2218], ["Si", 0.6264, 0.3764, 0.2218], ["Si", 0.6264, 0.8764, 0.2218], ["Si", 0.2486, 0.9986, 0.1783], ["Si", 0.2486, 0.4986, 0.1783], ["Si", 0.7486, 0.9986, 0.1783], ["Si", 0.7486, 0.4986, 0.1783], ["Ge", 0.0014, 0.2514, 0.1782], ["Ge", 0.0014, 0.7514, 0.1782], ["Ge", 0.5014, 0.2514, 0.1782], ["Ge", 0.5014, 0.7514, 0.1782], ["Ge", 0.1264, 0.1236, 0.1337], ["Ge", 0.3736, 0.3764, 0.1337], ["Ge", 0.1264, 0.6236, 0.1337], ["Ge", 0.3736, 0.8764, 0.1337], ["Ge", 0.6264, 0.1236, 0.1337], ["Ge", 0.8736, 0.3764, 0.1337], ["Ge", 0.6264, 0.6236, 0.1337], ["Ge", 0.8736, 0.8764, 0.1337], ["Ge", 0.0015, 0.999, 0.086], ["Ge", 0.2478, 0.2515, 0.0861], ["Ge", 0.9986, 0.5023, 0.09], ["Ge", 0.2472, 0.7517, 0.0899], ["Ge", 0.5011, 0.9971, 0.0877], ["Ge", 0.7466, 0.2524, 0.0869], ["Ge", 0.5019, 0.4949, 0.0868], ["Ge", 0.749, 0.7519, 0.0863], ["Ge", 0.364, 0.1103, 0.0424], ["Ge", 0.3637, 0.6172, 0.0472], ["Ge", 0.8717, 0.1252, 0.0421], ["Ge", 0.867, 0.6132, 0.0434], ["Si", 0.1253, 0.3889, 0.0456], ["Si", 0.1277, 0.8696, 0.0436], ["Si", 0.621, 0.3715, 0.0397], ["Si", 0.6278, 0.8784, 0.0417], ["Si", 0.262, 0.967, 0.9975], ["Si", 0.2358, 0.5147, 0.999], ["Si", 0.7331, 0.0202, 0.9987], ["Si", 0.758, 0.4797, 0.9973], ["Ge", 0.9774, 0.2886, 0.0035], ["Ge", 0.025, 0.7147, 0.003], ["Ge", 0.5093, 0.2143, 0.9979], ["Ge", 0.4759, 0.7572, 0.0057], ["O", 0.4609, 0.1164, 0.7134], ["Hf", 0.4107, 0.5703, 0.5534], ["O", 0.0086, 0.4726, 0.5485], ["Hf", 0.0006, 0.003, 0.684], ["O", 0.2492, 0.7163, 0.5014], ["Hf", 0.6318, 0.6338, 0.9067], ["O", 0.3789, 0.372, 0.4631], ["Hf", 0.9643, 0.7428, 0.6295], ["O", 0.5399, 0.137, 0.7961], ["O", 0.5662, 0.4516, 0.8064], ["O", 0.2704, 0.168, 0.771], ["Hf", 0.5732, 0.2855, 0.8276], ["P", 0.7765, 0.9518, 0.5984], ["O", 0.5452, 0.1719, 0.6129], ["Hf", 0.1146, 0.6237, 0.5293], ["P", 0.0754, 0.2753, 0.9076], ["Hf", 0.2633, 0.2201, 0.8312], ["O", 0.5081, 0.7834, 0.7693], ["O", 0.1989, 0.018, 0.9558], ["Hf", 0.7554, 0.4735, 0.743], ["O", 0.0465, 0.1457, 0.8962], ["O", 0.3455, 0.9357, 0.7663], ["O", 0.2136, 0.2079, 0.4858], ["O", 0.0751, 0.0608, 0.6275], ["Hf", 0.7216, 0.6767, 0.5546], ["P", 0.8195, 0.2533, 0.8105], ["O", 0.8141, 0.9653, 0.9618], ["Hf", 0.2368, 0.9747, 0.6221], ["Hf", 0.2398, 0.6587, 0.6521], ["O", 0.0205, 0.2358, 0.5586], ["O", 0.2383, 0.5044, 0.5475], ["O", 0.7467, 0.5101, 0.5382], ["Hf", 0.1312, 0.3829, 0.5828], ["O", 0.0365, 0.3213, 0.6363], ["O", 0.3922, 0.8813, 0.4632], ["O", 0.8186, 0.0707, 0.5807], ["O", 0.6368, 0.7229, 0.6661], ["O", 0.8169, 0.3175, 0.5959], ["O", 0.585, 0.5917, 0.7427], ["O", 0.4877, 0.999, 0.9229], ["Hf", 0.1198, 0.7017, 0.9045], ["O", 0.863, 0.3865, 0.9842], ["Hf", 0.6544, 0.7614, 0.7252], ["O", 0.4884, 0.5638, 0.4967], ["O", 0.3418, 0.1049, 0.8807], ["O", 0.1698, 0.049, 0.8311], ["O", 0.0221, 0.6199, 0.8593], ["O", 0.0031, 0.3711, 0.8857], ["Hf", 0.2468, 0.4734, 0.762], ["Hf", 0.8479, 0.3749, 0.539], ["O", 0.991, 0.0035, 0.7561], ["O", 0.234, 0.9969, 0.562], ["O", 0.5543, 0.6773, 0.577], ["O", 0.742, 0.3025, 0.7737], ["Hf", 0.439, 0.8261, 0.9122], ["O", 0.7052, 0.9114, 0.7669], ["O", 0.8216, 0.1171, 0.8106], ["O", 0.1453, 0.6175, 0.9772], ["Hf", 0.0544, 0.438, 0.682], ["O", 0.1714, 0.3505, 0.7174], ["O", 0.6337, 0.1188, 0.9858], ["O", 0.9486, 0.8309, 0.6961], ["O", 0.8566, 0.5199, 0.8062], ["O", 0.8833, 0.8701, 0.4635], ["O", 0.0691, 0.2851, 0.9565], ["O", 0.0395, 0.6042, 0.4731], ["Hf", 0.8538, 0.9487, 0.7948], ["O", 0.3659, 0.8678, 0.9845], ["O", 0.7525, 0.2546, 0.5027], ["O", 0.4341, 0.5826, 0.6581], ["O", 0.1534, 0.8249, 0.6453], ["Hf", 0.5168, 0.9948, 0.7587], ["O", 0.9345, 0.7815, 0.7922], ["O", 0.8181, 0.8723, 0.8535], ["O", 0.3147, 0.4404, 0.966], ["Hf", 0.144, 0.124, 0.5332], ["O", 0.3432, 0.6119, 0.7906], ["O", 0.5717, 0.9247, 0.7032], ["O", 0.9002, 0.3885, 0.4657], ["O", 0.0357, 0.8691, 0.8879], ["O", 0.7141, 0.719, 0.4928], ["Hf", 0.8499, 0.6784, 0.8366], ["O", 0.652, 0.4073, 0.6982], ["Hf", 0.8311, 0.8415, 0.9155], ["Hf", 0.9942, 0.7039, 0.7375], ["Hf", 0.156, 0.9927, 0.8928], ["Hf", 0.9189, 0.1884, 0.615], ["O", 0.8201, 0.6664, 0.9005], ["Hf", 0.3495, 0.44, 0.9026], ["Hf", 0.3267, 0.7558, 0.746], ["O", 0.7477, 0.862, 0.5643], ["O", 0.2531, 0.2531, 0.574], ["P", 0.4593, 0.1238, 0.9066], ["O", 0.3315, 0.6882, 0.598], ["O", 0.6923, 0.55, 0.9607], ["O", 0.7487, 0.2922, 0.85], ["O", 0.6717, 0.9668, 0.6289], ["O", 0.1706, 0.0646, 0.7066], ["O", 0.3927, 0.334, 0.6655], ["O", 0.8868, 0.1265, 0.6743], ["Hf", 0.1724, 0.0001, 0.767], ["O", 0.2535, 0.5966, 0.715], ["O", 0.8861, 0.9067, 0.6255], ["Hf", 0.0177, 0.4579, 0.8246], ["O", 0.3993, 0.3228, 0.8496], ["O", 0.154, 0.812, 0.7532], ["O", 0.3615, 0.7784, 0.6857], ["O", 0.2079, 0.2962, 0.8951], ["O", 0.5106, 0.4993, 0.8973], ["O", 0.5616, 0.1761, 0.8823], ["Hf", 0.306, 0.2121, 0.7065], ["Hf", 0.5209, 0.6212, 0.8077], ["O", 0.2441, 0.5754, 0.894], ["O", 0.3295, 0.1209, 0.6467], ["O", 0.6752, 0.6495, 0.8402], ["O", 0.1815, 0.3759, 0.8138], ["O", 0.4605, 0.4242, 0.5795], ["O", 0.0405, 0.6261, 0.6765], ["O", 0.9476, 0.2966, 0.807], ["O", 0.9861, 0.7552, 0.9507], ["O", 0.0593, 0.7168, 0.5775], ["O", 0.0403, 0.0258, 0.497], ["O", 0.9031, 0.4384, 0.7131], ["O", 0.3902, 0.3769, 0.7441], ["O", 0.4228, 0.916, 0.6237], ["O", 0.2589, 0.8316, 0.9002], ["Hf", 0.5171, 0.0408, 0.6535], ["O", 0.479, 0.7242, 0.8655], ["Hf", 0.41, 0.2751, 0.6061], ["O", 0.4821, 0.6946, 0.953], ["Hf", 0.4902, 0.4616, 0.6986], ["O", 0.8088, 0.6595, 0.7361], ["O", 0.1791, 0.4936, 0.6326], ["O", 0.653, 0.8115, 0.921], ["Hf", 0.4899, 0.7441, 0.6334], ["O", 0.0757, 0.551, 0.7705], ["O", 0.8313, 0.6614, 0.605], ["O", 0.4345, 0.2135, 0.9447]]}, "structure_after_r2scan": {"lattice_angstrom": [[11.229, 0.0, 0.0], [0.0, 11.229, 0.0], [0.0, 0.0, 31.498]], "sites_fractional": [["Ge", 0.9837, 0.9779, 0.4467], ["Ge", 0.2691, 0.2705, 0.4411], ["Ge", 0.9832, 0.4931, 0.437], ["Ge", 0.267, 0.7648, 0.4485], ["Ge", 0.4777, 0.9699, 0.4333], ["Ge", 0.7781, 0.2769, 0.4483], ["Ge", 0.4766, 0.4864, 0.448], ["Ge", 0.7722, 0.7639, 0.447], ["Ge", 0.3708, 0.1255, 0.3967], ["Ge", 0.3704, 0.623, 0.4015], ["Ge", 0.8743, 0.1239, 0.4035], ["Ge", 0.8636, 0.6256, 0.3963], ["Si", 0.1297, 0.3814, 0.3988], ["Si", 0.1271, 0.8746, 0.403], ["Si", 0.631, 0.3849, 0.4055], ["Si", 0.6386, 0.8725, 0.4001], ["Si", 0.2447, 0.9947, 0.3563], ["Si", 0.25, 0.5018, 0.3555], ["Si", 0.7511, 0.0035, 0.3568], ["Si", 0.7432, 0.4977, 0.3556], ["Ge", 0.0022, 0.2494, 0.3578], ["Ge", 0.0032, 0.7511, 0.3571], ["Ge", 0.5081, 0.2562, 0.3582], ["Ge", 0.5008, 0.7498, 0.3577], ["Ge", 0.1264, 0.1236, 0.3119], ["Ge", 0.3736, 0.3764, 0.3119], ["Ge", 0.1264, 0.6236, 0.3119], ["Ge", 0.3736, 0.8764, 0.3119], ["Ge", 0.6264, 0.1236, 0.3119], ["Ge", 0.8736, 0.3764, 0.3119], ["Ge", 0.6264, 0.6236, 0.3119], ["Ge", 0.8736, 0.8764, 0.3119], ["Ge", 0.0014, 0.9986, 0.2664], ["Ge", 0.2486, 0.2514, 0.2664], ["Ge", 0.0014, 0.4986, 0.2664], ["Ge", 0.2486, 0.7514, 0.2664], ["Ge", 0.5014, 0.9986, 0.2664], ["Ge", 0.7486, 0.2514, 0.2664], ["Ge", 0.5014, 0.4986, 0.2664], ["Ge", 0.7486, 0.7514, 0.2664], ["Ge", 0.3736, 0.1236, 0.2218], ["Ge", 0.3736, 0.6236, 0.2218], ["Ge", 0.8736, 0.1236, 0.2218], ["Ge", 0.8736, 0.6236, 0.2218], ["Si", 0.1264, 0.3764, 0.2218], ["Si", 0.1264, 0.8764, 0.2218], ["Si", 0.6264, 0.3764, 0.2218], ["Si", 0.6264, 0.8764, 0.2218], ["Si", 0.2486, 0.9986, 0.1783], ["Si", 0.2486, 0.4986, 0.1783], ["Si", 0.7486, 0.9986, 0.1783], ["Si", 0.7486, 0.4986, 0.1783], ["Ge", 0.0014, 0.2514, 0.1782], ["Ge", 0.0014, 0.7514, 0.1782], ["Ge", 0.5014, 0.2514, 0.1782], ["Ge", 0.5014, 0.7514, 0.1782], ["Ge", 0.1264, 0.1236, 0.1337], ["Ge", 0.3736, 0.3764, 0.1337], ["Ge", 0.1264, 0.6236, 0.1337], ["Ge", 0.3736, 0.8764, 0.1337], ["Ge", 0.6264, 0.1236, 0.1337], ["Ge", 0.8736, 0.3764, 0.1337], ["Ge", 0.6264, 0.6236, 0.1337], ["Ge", 0.8736, 0.8764, 0.1337], ["Ge", 0.0021, 0.9983, 0.0868], ["Ge", 0.248, 0.2514, 0.0857], ["Ge", 0.0017, 0.499, 0.0887], ["Ge", 0.2478, 0.7514, 0.0903], ["Ge", 0.5012, 0.9961, 0.0876], ["Ge", 0.7478, 0.2511, 0.0873], ["Ge", 0.5026, 0.4944, 0.0873], ["Ge", 0.7511, 0.7498, 0.086], ["Ge", 0.3652, 0.1106, 0.0418], ["Ge", 0.3664, 0.6189, 0.0472], ["Ge", 0.8729, 0.1239, 0.0423], ["Ge", 0.8672, 0.6096, 0.0415], ["Si", 0.1286, 0.3869, 0.0417], ["Si", 0.1284, 0.8698, 0.0436], ["Si", 0.6231, 0.372, 0.04], ["Si", 0.6295, 0.878, 0.0411], ["Si", 0.2635, 0.9656, 0.9978], ["Si", 0.2432, 0.5206, 0.9972], ["Si", 0.7339, 0.021, 0.9985], ["Si", 0.7577, 0.474, 0.9948], ["Ge", 0.9755, 0.2849, 0.0025], ["Ge", 0.0262, 0.7149, 0.0034], ["Ge", 0.5143, 0.2137, 0.9996], ["Ge", 0.4776, 0.7574, 0.0051], ["O", 0.459, 0.1049, 0.7146], ["Hf", 0.4108, 0.556, 0.5563], ["O", 0.0061, 0.4609, 0.5487], ["Hf", 0.9978, 0.9986, 0.6882], ["O", 0.2348, 0.7135, 0.499], ["Hf", 0.6339, 0.638, 0.9057], ["O", 0.3902, 0.3566, 0.4587], ["Hf", 0.9639, 0.7333, 0.6303], ["O", 0.5457, 0.1276, 0.7958], ["O", 0.5901, 0.4409, 0.8012], ["O", 0.2655, 0.1618, 0.7747], ["Hf", 0.5685, 0.2774, 0.8264], ["P", 0.7684, 0.9341, 0.5977], ["O", 0.5416, 0.1586, 0.6145], ["Hf", 0.1096, 0.6141, 0.53], ["P", 0.0875, 0.2838, 0.9081], ["Hf", 0.2505, 0.2119, 0.8348], ["O", 0.5093, 0.7734, 0.772], ["O", 0.1984, 0.0173, 0.9565], ["Hf", 0.7476, 0.4627, 0.747], ["O", 0.0872, 0.1664, 0.8818], ["O", 0.3482, 0.925, 0.7646], ["O", 0.2185, 0.2067, 0.4873], ["O", 0.0685, 0.0475, 0.6303], ["Hf", 0.7227, 0.6622, 0.5554], ["P", 0.8228, 0.2466, 0.8136], ["O", 0.8131, 0.9683, 0.9608], ["Hf", 0.2316, 0.9636, 0.623], ["Hf", 0.2429, 0.645, 0.6538], ["O", 0.0154, 0.224, 0.5596], ["O", 0.2352, 0.4974, 0.5485], ["O", 0.7463, 0.4973, 0.5365], ["Hf", 0.1269, 0.375, 0.5849], ["O", 0.0258, 0.3142, 0.6373], ["O", 0.388, 0.8705, 0.4598], ["O", 0.8095, 0.0567, 0.5829], ["O", 0.6375, 0.7078, 0.668], ["O", 0.8103, 0.3032, 0.5952], ["O", 0.5775, 0.5841, 0.7433], ["O", 0.4871, 0.0028, 0.9249], ["Hf", 0.1187, 0.7035, 0.9056], ["O", 0.8626, 0.3807, 0.9813], ["Hf", 0.6529, 0.7499, 0.7268], ["O", 0.4777, 0.5559, 0.4974], ["O", 0.3381, 0.1096, 0.8844], ["O", 0.1836, 0.0216, 0.8314], ["O", 0.0205, 0.6243, 0.8603], ["O", 0.0122, 0.3834, 0.8906], ["Hf", 0.2459, 0.4605, 0.7639], ["Hf", 0.8466, 0.361, 0.5392], ["O", 0.9932, 0.9976, 0.7574], ["O", 0.2276, 0.9903, 0.5629], ["O", 0.5567, 0.6622, 0.5785], ["O", 0.7568, 0.2873, 0.7733], ["Hf", 0.4432, 0.8292, 0.9125], ["O", 0.7066, 0.9068, 0.7667], ["O", 0.8315, 0.1105, 0.8156], ["O", 0.1495, 0.6217, 0.9757], ["Hf", 0.0478, 0.4271, 0.6841], ["O", 0.1692, 0.3413, 0.7187], ["O", 0.6372, 0.1212, 0.9847], ["O", 0.9535, 0.8231, 0.6966], ["O", 0.8564, 0.5161, 0.8088], ["O", 0.8837, 0.8653, 0.463], ["O", 0.055, 0.2491, 0.9539], ["O", 0.0291, 0.5974, 0.4742], ["Hf", 0.8534, 0.9449, 0.7956], ["O", 0.3667, 0.8667, 0.9842], ["O", 0.7518, 0.2434, 0.501], ["O", 0.4351, 0.5697, 0.6577], ["O", 0.1558, 0.8085, 0.6449], ["Hf", 0.5199, 0.9838, 0.7591], ["O", 0.9347, 0.7791, 0.7921], ["O", 0.8195, 0.8704, 0.8538], ["O", 0.3314, 0.4604, 0.9634], ["Hf", 0.1433, 0.1197, 0.5339], ["O", 0.3462, 0.5967, 0.7925], ["O", 0.5716, 0.9129, 0.7031], ["O", 0.9013, 0.3778, 0.464], ["O", 0.0323, 0.8725, 0.8904], ["O", 0.7137, 0.7043, 0.4921], ["Hf", 0.8505, 0.6779, 0.8365], ["O", 0.6486, 0.3957, 0.7012], ["Hf", 0.8333, 0.8424, 0.9158], ["Hf", 0.9931, 0.6939, 0.7384], ["Hf", 0.1616, 0.9869, 0.8935], ["Hf", 0.9121, 0.1758, 0.6162], ["O", 0.8178, 0.6674, 0.9009], ["Hf", 0.3512, 0.4507, 0.8993], ["Hf", 0.3306, 0.7426, 0.7479], ["O", 0.7498, 0.8482, 0.5611], ["O", 0.2477, 0.2449, 0.5756], ["P", 0.4577, 0.1276, 0.9091], ["O", 0.3325, 0.6755, 0.5991], ["O", 0.6877, 0.5362, 0.957], ["O", 0.743, 0.2859, 0.8506], ["O", 0.6542, 0.9405, 0.6243], ["O", 0.172, 0.0575, 0.7084], ["O", 0.3916, 0.3232, 0.6675], ["O", 0.8794, 0.1158, 0.6754], ["Hf", 0.1767, 0.9858, 0.768], ["O", 0.2587, 0.5826, 0.7168], ["O", 0.873, 0.8891, 0.6264], ["Hf", 0.0174, 0.459, 0.827], ["O", 0.3938, 0.3193, 0.8466], ["O", 0.1565, 0.7996, 0.754], ["O", 0.3655, 0.7638, 0.6876], ["O", 0.2199, 0.3177, 0.9039], ["O", 0.5089, 0.5153, 0.8816], ["O", 0.5566, 0.1789, 0.883], ["Hf", 0.3056, 0.2025, 0.7094], ["Hf", 0.5216, 0.6066, 0.8108], ["O", 0.2429, 0.5805, 0.8913], ["O", 0.3257, 0.1104, 0.6476], ["O", 0.6757, 0.6527, 0.8394], ["O", 0.1775, 0.3713, 0.817], ["O", 0.4573, 0.4075, 0.5803], ["O", 0.0382, 0.6149, 0.6777], ["O", 0.9499, 0.2943, 0.8139], ["O", 0.9828, 0.7533, 0.9515], ["O", 0.0532, 0.7106, 0.5765], ["O", 0.0427, 0.0282, 0.4941], ["O", 0.9005, 0.4338, 0.7168], ["O", 0.3896, 0.3639, 0.7464], ["O", 0.4138, 0.9032, 0.6253], ["O", 0.2591, 0.8312, 0.9008], ["Hf", 0.5108, 0.0272, 0.6544], ["O", 0.4801, 0.7375, 0.8643], ["Hf", 0.4057, 0.261, 0.6088], ["O", 0.4841, 0.693, 0.9522], ["Hf", 0.488, 0.4528, 0.7009], ["O", 0.8059, 0.6519, 0.7394], ["O", 0.1774, 0.4815, 0.6343], ["O", 0.6522, 0.8136, 0.921], ["Hf", 0.4922, 0.734, 0.6349], ["O", 0.077, 0.5455, 0.7721], ["O", 0.8328, 0.6476, 0.6051], ["O", 0.4375, 0.2172, 0.9471]]}, "definitions": "The barrier for holes is the channel's valence edge less the insulator's, and that for electrons is the insulator's conduction edge less the channel's. By our own rule, the glass's valence edge passes over one filled level for every 20 anions, which in oxides usually puts it 0.2 to 0.7 eV under the highest, and with nitrogen can put it further. Its conduction edge passes over up to as many empty levels that are spread over fewer than ten atoms.", "run_times": ["r²SCAN and HSE06 on the channel's crystal in our DFT code (8 atoms): 227 s on 16 vCPUs (AMD EPYC).", "melt, quench and vibrations of the glass with PET-MAD, 6 runs (110 atoms): 2,249 to 2,726 s each on 4 vCPUs (AMD EPYC).", "r²SCAN relaxation of the glass in our DFT code, 6 runs (110 atoms): 255 to 842 s each on 16 vCPUs (AMD EPYC).", "levels of the glass in our DFT code, once with HSE06 and twice with dielectric-dependent PBE0, 6 runs (110 atoms): 584 to 987 s each on 16 vCPUs (AMD EPYC, Intel Xeon).", "melt and quench of the insulator on the channel with PET-MAD, 10 runs (226 atoms): 733 to 3,907 s each on 16 vCPUs (AMD EPYC, Intel Xeon).", "r²SCAN relaxation of the stack in our DFT code, 10 runs (226 atoms): 285 to 1,036 s each on 16 vCPUs (AMD EPYC, Intel Xeon)."]}